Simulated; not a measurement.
{"series": "H on the dangling bonds in a stack of SiO₂ on Si(110)", "what_changes": "the site", "about": "These values are gathered from the members' own records, and the series may have further members that aren't given here. A pair of members is compared in the methods that have both. The methods disagree on it if two put it in opposite orders, each by more than any stated margin, and it's otherwise too close to tell if one is within that margin. Signs are counted likewise. A percentage is null where the mean size is within the margin. Agreement between methods doesn't show that they're right.", "quantities": [{"quantity": "the binding energy against the free atoms or radicals, in eV, with the Fermi level at mid-gap in Si", "methods_and_checks": ["Plane-wave PAW DFT, with waves that fade out about a cutoff of 510 eV and end at 561, the one k-point (¼, ¼, ¼) and 0.01 eV of Gaussian smearing. The meta-GGA r²SCAN and the screened hybrid HSE06 each relaxed all the atoms, at a fixed lattice. The learned potential PET-MAD proposed the forms. Each defect is in its lowest held charge, and a group such as OH is whole unless a note says otherwise. A layer's band edges are calculated apart, in the same functional on a k-mesh, and lined up by the potential at its inner atoms. They are the bulk material's, and lack a thin layer's confinement, though a monolayer's are those of the lone sheet. A crystal's have r²SCAN's shift from spin–orbit coupling, which nothing else has, and a glass's lie in the tails of its bands. Against 10 measured activation energies of H₂'s reaction with dangling bonds and of the H's loss, with zero-point terms, HSE06 was 0.35 eV off on average (16% of their size). That missed our marks, but beat predicting no change between like cases. The others' mean misses were: HISS 0.36 eV (17%), r²SCAN 0.39 eV (18%). At the Si and Ge of a channel, its barriers counted from H₂ in the gas were on average 0.33 eV too low (21%), and its energies to free an H atom 0.48 eV too high (18%). Some of the measured barriers count from H₂ dissolved in the oxide, which could move that first error by 0.1 eV (6%) either way. Those are all in Si, SiGe, SiC or SiO₂, and no other material's, passivant's or step's energy was checked. r²SCAN's anharmonic X–H stretches were on average 2.6% from 12 measured ones, some of them on free surfaces. That failed our check, as it did no better between like cases than predicting no change. Against 10 measured levels of dangling bonds at Si and SiC under SiO₂, HSE06 was 0.58 eV off on average (28% of the gap). That failed our check, as it did no better between like cases than predicting no change. On Si its +1/0 levels were on average 0.31 eV too low (28%), and its 0/−1 levels 0.13 eV too high (12%). On SiC those of a C adatom over a second-layer C, which may not be the measured centre, were 2.01 eV too high (62%). Against 46 measured levels of main-group defects in bulk crystals, placed in the middle of such stacks' channels, HSE06 gave a value for 43, and was 0.13 eV off on average (7% of the gap). That missed our marks, but beat predicting no change between like cases. Against 24 measured levels of transition metals placed likewise, HSE06 was 0.18 eV off on average (13% of the gap). That passed our check. Against 9 measured levels in insulators, which are less surely assigned, HSE06 gave a value for 7, and was 0.54 eV off on average (8% of the insulator's calculated gap), mostly too low. That missed our marks, but beat predicting no change between like cases. Against 36 measured valence offsets at insulators, HSE06 was 0.73 eV off on average (36% of their size), mostly too low. That missed our marks, but beat predicting no change between like cases. HSE06's isotropic hyperfine couplings were a median of 22% from 9 measured ones. That missed our marks, but beat predicting no change between like cases. For SiO₂ on Si(110), the HSE06 barrier for holes from Si into amorphous SiO₂, as a mean over its interfaces, is 0.91 eV (20%) under the median of 4 laboratories' measurements. For SiO₂ on Si(110), the HSE06 barrier for electrons from the valence edge of Si into amorphous SiO₂, as a mean over its interfaces, is 0.33 eV (8%) under the median of 2 laboratories' measurements."], "members": [{"member": "a dangling bond on O, backed by one Si, at H129, 5.8 Å into the amorphous SiO₂ from interface 1, Si(110) under SiO₂", "note": "At mid-gap HSE06 has the charge −1 when bare, and 0 with the passivant.", "HSE06": 4.5, "HISS": 4.66, "r²SCAN": 4.38}, {"member": "a dangling bond on Si, backed by three O, at H127, 4.3 Å into the amorphous SiO₂ from interface 2, Si(110) under SiO₂", "note": "At mid-gap HSE06 has the charge +1 when bare, and 0 with the passivant.", "HSE06": 3.96, "HISS": 3.94, "r²SCAN": 4.09}, {"member": "a dangling bond on Si, backed by three Si (a centre of the Pb family), at H124, 0.8 Å into the Si from interface 2, Si(110) under SiO₂", "HSE06": 3.36, "HISS": 3.42, "r²SCAN": 3.37}, {"member": "a dangling bond on Si, backed by three Si (a centre of the Pb family), at H125, 0.9 Å into the Si from interface 2, Si(110) under SiO₂", "HSE06": 3.3, "HISS": 3.37, "r²SCAN": 3.33}, {"member": "a dangling bond on Si, backed by two O and one Si, at H123, 1.4 Å into the amorphous SiO₂ from interface 1, Si(110) under SiO₂", "note": "At mid-gap HSE06 has the charge +1 when bare, and 0 with the passivant.", "HSE06": 3.76, "HISS": 3.82, "r²SCAN": 3.83}], "agreement": {"margin": 0.05, "all methods": {"on_each_member's_sign": {"agree": 5, "disagree": 0}, "on_each_pair's_order": {"agree": 9, "disagree": 0, "too_close_to_tell": 1}}, "HISS against HSE06": {"on_each_member's_sign": {"agree": 5, "disagree": 0}, "on_each_pair's_order": {"agree": 9, "disagree": 0, "too_close_to_tell": 1}, "mean_difference": 0.066, "mean_absolute_difference_as_percent_of_the_mean_size": 2.0, "mean_absolute_difference_in_changes_between_members_as_percent_of_their_mean_size": 12.3}, "r²SCAN against HSE06": {"on_each_member's_sign": {"agree": 5, "disagree": 0}, "on_each_pair's_order": {"agree": 9, "disagree": 0, "too_close_to_tell": 1}, "mean_difference": 0.024, "mean_absolute_difference_as_percent_of_the_mean_size": 1.9, "mean_absolute_difference_in_changes_between_members_as_percent_of_their_mean_size": 18.7}}}, {"quantity": "the energy that passivation takes up, in eV, with atoms exchanged with their elements and the Fermi level at mid-gap in Si", "methods_and_checks": ["Plane-wave PAW DFT, with waves that fade out about a cutoff of 510 eV and end at 561, the one k-point (¼, ¼, ¼) and 0.01 eV of Gaussian smearing. The meta-GGA r²SCAN and the screened hybrid HSE06 each relaxed all the atoms, at a fixed lattice. The learned potential PET-MAD proposed the forms. Each defect is in its lowest held charge, and a group such as OH is whole unless a note says otherwise. A layer's band edges are calculated apart, in the same functional on a k-mesh, and lined up by the potential at its inner atoms. They are the bulk material's, and lack a thin layer's confinement, though a monolayer's are those of the lone sheet. A crystal's have r²SCAN's shift from spin–orbit coupling, which nothing else has, and a glass's lie in the tails of its bands. Against 10 measured activation energies of H₂'s reaction with dangling bonds and of the H's loss, with zero-point terms, HSE06 was 0.35 eV off on average (16% of their size). That missed our marks, but beat predicting no change between like cases. The others' mean misses were: HISS 0.36 eV (17%), r²SCAN 0.39 eV (18%). At the Si and Ge of a channel, its barriers counted from H₂ in the gas were on average 0.33 eV too low (21%), and its energies to free an H atom 0.48 eV too high (18%). Some of the measured barriers count from H₂ dissolved in the oxide, which could move that first error by 0.1 eV (6%) either way. Those are all in Si, SiGe, SiC or SiO₂, and no other material's, passivant's or step's energy was checked. r²SCAN's anharmonic X–H stretches were on average 2.6% from 12 measured ones, some of them on free surfaces. That failed our check, as it did no better between like cases than predicting no change. Against 10 measured levels of dangling bonds at Si and SiC under SiO₂, HSE06 was 0.58 eV off on average (28% of the gap). That failed our check, as it did no better between like cases than predicting no change. On Si its +1/0 levels were on average 0.31 eV too low (28%), and its 0/−1 levels 0.13 eV too high (12%). On SiC those of a C adatom over a second-layer C, which may not be the measured centre, were 2.01 eV too high (62%). Against 46 measured levels of main-group defects in bulk crystals, placed in the middle of such stacks' channels, HSE06 gave a value for 43, and was 0.13 eV off on average (7% of the gap). That missed our marks, but beat predicting no change between like cases. Against 24 measured levels of transition metals placed likewise, HSE06 was 0.18 eV off on average (13% of the gap). That passed our check. Against 9 measured levels in insulators, which are less surely assigned, HSE06 gave a value for 7, and was 0.54 eV off on average (8% of the insulator's calculated gap), mostly too low. That missed our marks, but beat predicting no change between like cases. Against 36 measured valence offsets at insulators, HSE06 was 0.73 eV off on average (36% of their size), mostly too low. That missed our marks, but beat predicting no change between like cases. HSE06's isotropic hyperfine couplings were a median of 22% from 9 measured ones. That missed our marks, but beat predicting no change between like cases. For SiO₂ on Si(110), the HSE06 barrier for holes from Si into amorphous SiO₂, as a mean over its interfaces, is 0.91 eV (20%) under the median of 4 laboratories' measurements. For SiO₂ on Si(110), the HSE06 barrier for electrons from the valence edge of Si into amorphous SiO₂, as a mean over its interfaces, is 0.33 eV (8%) under the median of 2 laboratories' measurements."], "members": [{"member": "a dangling bond on O, backed by one Si, at H129, 5.8 Å into the amorphous SiO₂ from interface 1, Si(110) under SiO₂", "note": "At mid-gap HSE06 has the charge −1 when bare, and 0 with the passivant.", "HSE06": -2.23, "HISS": -2.4, "r²SCAN": -2.04}, {"member": "a dangling bond on Si, backed by three O, at H127, 4.3 Å into the amorphous SiO₂ from interface 2, Si(110) under SiO₂", "note": "At mid-gap HSE06 has the charge +1 when bare, and 0 with the passivant.", "HSE06": -1.7, "HISS": -1.68, "r²SCAN": -1.76}, {"member": "a dangling bond on Si, backed by three Si (a centre of the Pb family), at H124, 0.8 Å into the Si from interface 2, Si(110) under SiO₂", "HSE06": -1.09, "HISS": -1.16, "r²SCAN": -1.04}, {"member": "a dangling bond on Si, backed by three Si (a centre of the Pb family), at H125, 0.9 Å into the Si from interface 2, Si(110) under SiO₂", "HSE06": -1.03, "HISS": -1.11, "r²SCAN": -0.99}, {"member": "a dangling bond on Si, backed by two O and one Si, at H123, 1.4 Å into the amorphous SiO₂ from interface 1, Si(110) under SiO₂", "note": "At mid-gap HSE06 has the charge +1 when bare, and 0 with the passivant.", "HSE06": -1.49, "HISS": -1.56, "r²SCAN": -1.5}], "agreement": {"margin": 0.05, "all methods": {"on_each_member's_sign": {"agree": 5, "disagree": 0}, "on_each_pair's_order": {"agree": 9, "disagree": 0, "too_close_to_tell": 1}}, "HISS against HSE06": {"on_each_member's_sign": {"agree": 5, "disagree": 0}, "on_each_pair's_order": {"agree": 9, "disagree": 0, "too_close_to_tell": 1}, "mean_difference": -0.074, "mean_absolute_difference_as_percent_of_the_mean_size": 5.4, "mean_absolute_difference_in_changes_between_members_as_percent_of_their_mean_size": 13.0}, "r²SCAN against HSE06": {"on_each_member's_sign": {"agree": 5, "disagree": 0}, "on_each_pair's_order": {"agree": 9, "disagree": 0, "too_close_to_tell": 1}, "mean_difference": 0.042, "mean_absolute_difference_as_percent_of_the_mean_size": 4.6, "mean_absolute_difference_in_changes_between_members_as_percent_of_their_mean_size": 18.6}}}]}